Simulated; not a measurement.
{"formula": "Ti8MoSb2", "space_group": "Immm", "property": "Mössbauer parameters", "of": {"nucleus": "121Sb"}, "method": {"name": "r²SCAN", "program": "dft", "known_error": "In our tests its isomer shifts missed 16 measured ones by 0.5 mm/s on average, and its quadrupole couplings missed 83 measured ones of various elements, three of them Sb's, by 10% in the median."}, "notes": ["The parameters are for atoms at rest. Velocities are for the γ ray of 37.13 keV. The coupling is eQVzz, for the ground level's tabulated quadrupole moment Q of −543 mb (Stone, IAEA, INDC(NDS)-0833, 2021).", "The hyperfine field rests on the calculated magnetic order, leaves out its orbital and dipolar parts, and isn't given as a value. At Sb in Pd₂MnSb it was 15% too large (Phys. Rev. C 13, OSTI 7362589).", "The isomer shift is against InSb, from the density at the nucleus by a straight line that is fitted to the measured shifts of 16 sites. In our tests that line put InSb itself at +0.47 mm/s, and not at zero. How well it ranks similar crystals hasn't been tested.", "Spin–orbit coupling is left out, which can move the gradients at and beside Sb. In our tests it moved some heavy elements' by next to nothing, and Bi's in Bi₂Se₃ by over half.", "The gradients are those of the magnetic state, whose order, uneven filling of the orbitals or slight distortion can give a site a gradient or an asymmetry that the structure's symmetry forbids."], "caution": "The crystal's structure or ground state is in some doubt; see the notes after the results.", "values": {"sites": {"Sb": {"isomer_shift_mm_per_s": 2.8, "quadrupole_coupling_mm_per_s": -1.84, "Vzz_1e21_V_per_m2": 4.19, "asymmetry": 0.7, "Vzz_axis": "along b (towards a neighbouring Ti)", "contact_hyperfine_field_T": null}}}, "structure": {"cell": {"a": 4.682, "b": 6.253, "c": 13.443}, "sites": [["Ti", "4g", 0, 0.251, 0], ["Ti", "4i", 0, 0, 0.1707], ["Ti", "8l", 0, 0.2414, 0.3608], ["Mo", "2b", 0, 0.5, 0.5], ["Sb", "4j", 0.5, 0, 0.3166]], "relaxed_in": "r²SCAN", "starting_structure": "a calculated one from the Alexandria database"}, "ground_state": {"method": "r²SCAN", "program": "dft", "energy_above_hull_meV_per_atom": 77, "magnetic_order": "antiferromagnetic"}, "notes_on_the_results": {"notes": ["At Sb the calculation gives a contact hyperfine field of size 1.4 T.", "By Löwdin's projections, Sb's valence shell holds 1.51 s and 3.94 p electrons, of which the p orbital along the axis of Vzz holds 1.29 electrons, and the two across it 1.32 each on average. These counts move charge from anions to cations, so they compare only between sites with like neighbours, and to about 0.03 electron. In our tests an imbalance of under 0.2 electron followed the gradient poorly. In a few test crystals an s electron was worth about −19 mm/s of shift, and a p electron +1.", "The remaining notes are on the crystal's structure and ground state.", "Only some starts reach its moments, and DFT often gives such a metal moments that the real one lacks, so this one's may not be real."]}, "run_times": {"this_property": ["r²SCAN single point with electric field gradients, 2 runs (11 atoms, spin-polarised): 2.1 min (480 k-points) and 4.1 min (960 k-points) on 16 vCPUs (AMD EPYC).", "r²SCAN single point (11 atoms, 480 k-points, spin-polarised): 2.1 min on 16 vCPUs (AMD EPYC).", "Together these used 2.2 vCPU-hours."]}}